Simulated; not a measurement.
{"formula": "Ag3VO4", "space_group": "C2/c", "property": "relaxed structure and ground state", "method": {"name": "r²SCANh", "program": "dft", "in_general": "The crystal is relaxed with density functional theory in a plane-wave PAW code, using r²SCANh, a hybrid of r²SCAN with a tenth of exact exchange, with spin. DFT starts from a learned potential's guess (PET-MAD or PET-OMat) where that lies near the starting structure, and from the starting structure too where the guess goes far. A few collinear magnetic orders are tried wherever a moment survives, and the relaxation keeps the starting symmetry unless such an order lowers it. All this is at 0 K, for perfectly ordered crystals, without zero-point energy, spin–orbit coupling, a Hubbard U or long-range dispersion forces. Here r²SCAN relaxes each crystal first and searches its magnetic orders. r²SCANh then relaxes it again on a coarser k-mesh, and its energy is corrected to the usual mesh by the change that r²SCAN shows between the two. That leaves an error of about 2 meV per atom in an insulator, and up to 20 in a metal. Where both functionals give a crystal no moments and a gap of over 0.15 eV, and r²SCAN shows that the coarser mesh displaces its structure, that is corrected in the same way."}, "structure": {"cell": {"a": 10.199, "b": 4.974, "c": 10.205, "beta": 115.96}, "sites": [["Ag", "4a", 0, 0, 0], ["Ag", "8f", 0.2384, 0.456, 0.0959], ["V", "4e", 0, 0.5321, 0.25], ["O", "8f", 0.092, 0.3311, 0.3981], ["O", "8f", 0.1191, 0.2697, 0.7143]], "relaxed_in": "r²SCANh", "starting_structure": "a measured one from the Crystallography Open Database", "before_relaxation": {"space_group": "C2/c", "cell": {"a": 10.177, "b": 4.979, "c": 10.215, "beta": 115.69}, "sites": [["Ag", "4a", 0, 0, 0], ["Ag", "8f", 0.2398, 0.4592, 0.0977], ["V", "4e", 0, 0.5362, 0.25], ["O", "8f", 0.0936, 0.3343, 0.3973], ["O", "8f", 0.1185, 0.2639, 0.7107]]}}, "values": {"volume_Å3_per_atom": 14.55, "density_g_per_cm3": 6.26, "band_gap_eV": 1.94, "least_direct_gap_eV": 2.28, "magnetic_order": "none"}, "measured": ["Measured at 100 K: a = 10.177 Å, b = 4.979 Å, c = 10.215 Å and β = 115.69° (Cloet et al., Chemistry of Materials, 2012; COD 4001677). The relaxed volume is 0.2% smaller. In the measured cell, the relaxed fractional coordinates put every atom within 0.05 Å of its measured place."], "notes_on_the_results": {"notes": ["Relaxed Ag₃VO₄: space group C2/c, 16 atoms in the primitive cell, 14.55 Å³ per atom, 6.26 g/cm³", "Neighbours: Ag1 has 4 O (2 at 2.35 and 2 at 2.39 Å) and 4 Ag (2 at 3.15 and 2 at 3.23 Å) [AgO₄ square, angles 83 to 97°]. Ag2 has 4 O (2 at 2.16 to 2.19 and 2 at 2.47 to 2.53 Å, the nearest two 178° apart) and 3 Ag (1 at 2.91, 1 at 3.15 and 1 at 3.23 Å) [AgO₄, with angles of 81 to 178°]. V has 4 O (2 at 1.71 and 2 at 1.72 Å) [VO₄ tetrahedron]. O1 has 1 V at 1.71 Å and 3 Ag (1 at 2.19, 1 at 2.35 and 1 at 2.53 Å). O2 has 1 V at 1.72 Å and 3 Ag (1 at 2.16, 1 at 2.39 and 1 at 2.47 Å). The shortest Ag–V distance is 3.22 Å.", "Formation energy: −1.269 eV per atom, from fcc Ag (space group Fm-3m), bcc V (space group Im-3m) and O₂ molecules.", "Magnetism: no moments. No lower state with moments came from a search in r²SCAN.", "r²SCAN had relaxed the crystal to 14.45 Å³ per atom.", "Band gap (r²SCANh): 1.94 eV, indirect, from a point near k = (0, 0.58, 0) to a point near k = (0, 0.13, 0). The least direct gap is 2.28 eV, at a point near k = (0, 0.28, 0). On this structure r²SCAN's gap is 1.21 eV, and its least direct gap is 1.51 eV. Here k is in the reciprocal axes of the conventional cell."]}, "run_times": {"this_calculation": ["r²SCAN single point, 4 runs (16 atoms): from 9 s (30 k-points, light settings) to 18 s (50 k-points, spin-polarised) on 4 vCPUs, summing to 53 s.", "r²SCAN single point, 2 runs (16 atoms, 192 k-points): 7 to 9 s each on 16 vCPUs (AMD EPYC).", "r²SCAN relaxation (16 atoms, 50 k-points, 7 steps): 11 s on 16 vCPUs (AMD EPYC).", "r²SCANh relaxation (16 atoms, 24 k-points, 7 steps): 55 s on 16 vCPUs (Intel Xeon).", "r²SCAN single point with band energies (16 atoms, 50 k-points, bands at 99 k-points): 10 s on 16 vCPUs (Intel Xeon).", "r²SCAN single point with band energies, 2 runs (16 atoms, 50 k-points): 17 s (bands at 15 k-points) and 19 s (bands at 27 k-points) on 4 vCPUs (Intel Xeon).", "r²SCANh single point with band energies (16 atoms, 64 k-points, bands at 3 k-points): 51 s on 16 vCPUs (Intel Xeon).", "Together these used 44 vCPU-minutes."]}}